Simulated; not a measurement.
{"formula": "Sr6Al7O16", "space_group": "I-43d", "property": "surface energy and work function", "of": {"face": "(1 1 0)", "terminations": ["half a plane of O, with Sr at 0.36 Å, AlO at 0.50 Å, SrO (out of SrO2) at 0.66 Å and O at 0.90 Å beneath it as cut", "O (out of SrO2), with half a plane of O at 0.78 Å and Sr2Al at 1.29 Å beneath it as cut"]}, "method": {"name": "r²SCAN on a slab", "program": "dft", "known_error": "In our r²SCAN tests, work functions were 0.2 eV too low on average and up to 0.7 (37 faces of 16 crystals), and five elements' mean surface energies within 21% of measurement; compounds' are untested."}, "notes": ["The surface stress is rough: in our test on one face of a metal, it went from 0.8 to 1.9 N/m with the mesh and the thickness.", "The cut isn't flat, but goes round some atoms.", "The cut breaks 9.3 Sr–O (2.48 to 2.62 Å) and 3.7 Al–O (1.76 to 1.78 Å) bonds per nm², for the two new faces together.", "The slab's two sides differ, so its energy and stress are their means, and any pair of numbers is in the order of the terminations.", "The slab is bare and stoichiometric. A learned potential (PET-OMat) chose its cut and starting positions, from which r²SCAN relaxed it, with its middle held. A reconstruction may have been missed, and no other thickness was tried."], "values": {"mean_surface_energy_J_per_m2": 1.2, "work_function_eV": [2.66, 3.17], "mean_tensile_surface_stress_averaged_over_directions_N_per_m": 0.4, "outer_atoms_move_out_from_slab_middle_A": [{"O": -0.07}, {"O": -0.23}]}, "structure": {"cell": {"a": 12.351}, "sites": [["Sr", "24d", 0.1068, 0, 0.25], ["Al", "12a", 0.375, 0, 0.25], ["Al", "16c", 0.2339, 0.2339, 0.2339], ["O", "16c", 0.0646, 0.0646, 0.0646], ["O", "48e", 0.0366, 0.0447, 0.6473]], "relaxed_in": "r²SCAN", "starting_structure": "a guess, made by putting other elements into another crystal's structure, and relaxing or resizing it with learned potentials", "slab": {"atoms": 116, "thickness_A": 17.5, "surface_cell": {"a": 10.7, "b": 10.7, "gamma": 109.5}}}, "ground_state": {"method": "r²SCAN", "program": "dft", "energy_above_hull_meV_per_atom": 0, "magnetic_order": "none"}, "notes_on_the_results": {"notes": ["Another cut of this face gives 1.18 J/m², as the mean of its two sides.", "Another cut of this face gives 1.27 J/m².", "The remaining notes are on the crystal's structure and ground state.", "The ground state's Fermi level lies about 0.9 eV above a gap of about 3.8 eV, with 2 electrons between them for every 58 atoms."]}, "run_times": {"this_property": ["The learned potential PET-OMat, first guess at the structure, which DFT may not use (58 atoms): 11 s on 4 vCPUs (AMD EPYC).", "The learned potential PET-OMat, screening and relaxations of candidate slabs, 6 runs: from 8 s (at most 112 atoms) to 20 min (at most 200 atoms, 5 faces) on 16 vCPUs, summing to 28 min.", "r²SCAN relaxation in a fixed cell, 6 runs (cell with vacuum): from 2.4 min (116 atoms, 9 k-points, 8 steps) to 22 min (174 atoms, 12 k-points, 10 steps) on 16 vCPUs (Intel Xeon), summing to 64 min.", "r²SCAN single point, 9 runs: from 3.1 min (116 atoms, 25 k-points, cell with vacuum) to 25 min (174 atoms, 24 k-points, cell with vacuum) on 16 vCPUs, summing to 76 min.", "r²SCAN single point with band energies (116 atoms, 36 k-points, bands at 14 k-points, cell with vacuum): 12 min on 16 vCPUs (Intel Xeon).", "Together these used 48 vCPU-hours.", "These runs were for 6 cuts of its faces together."]}}